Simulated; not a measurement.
{"material": "amorphous Tm₂O₃ on monolayer MoS₂", "family": "amorphous insulators on monolayer channels", "design": {"channel": "MoS2", "host": "Tm", "guest": null, "share": 0.3, "nitrogen": 0}, "what": "one periodic stack of amorphous Tm₂O₃ and monolayer MoS₂, with two interfaces", "formula": "Mo12Tm44H8O70S24", "method": "A stack is periodic, with one perfect trigonal prismatic sheet of 12 formula units between the two faces of a film of the insulator. The film was melted and quenched alone by the learned potential PET-MAD, with every mass set to 25 u, and four hydrogens on each face, which extra anions balance (two H₂O in an oxide). Restraints kept it within 21 Å, the anions apart, and each hydrogen on an anion near its face. That potential, with D3's dispersion, laid the sheet on the film and set the stack's height. Then r²SCAN+rVV10 relaxed its atoms for up to about eight steps at Γ, and r²SCAN at one other k-point lined up the sheet and the film's middle by the potentials at their atoms. The insulator's edges are medians over 6 cells of the glass alone, which PET-MAD quenched and r²SCAN relaxed. They are from PBE0 with 1/ε∞ of exact exchange, in one snapshot of PET-MAD's zero-point and 300 K vibrations. The sheet is cut from the 2H crystal, as r²SCAN+rVV10 relaxes that. Its edges are the free sheet's in HSE06, each moved as spin–orbit coupling moves r²SCAN's. The code is our DFT code, but for the crystal, the spin–orbit shifts and the glass's ε∞, which are VASP's.", "check_against_measurements": {"summary": "This method failed its check, against 20 barriers for holes by photoemission on MoS₂ and WS₂ of one or more layers. A change of insulator was 1.31 eV off (root mean square), where 0.5 was allowed and predicting no change gives 1.28. The values were 1.0 eV off, and the worst, one each of TiO₂ and ZnO, 2.5 eV. Three changes of channel on silica were 0.95 eV off, against 0.57. Six conduction edges by internal photoemission were from 0.4 eV too low to 1.4 eV too high. These figures are from before hydrogen was tethered to the anions in the melt. The channel's gap, which the barrier for electrons subtracts, is unchecked, as are the density, the permittivity and the bonds.", "properties": {}}, "known_limit": "Where our DFT code holds a lanthanide's 4f shell in the core, it uses pslibrary's PAW files with an added f projector. That projector was set by agreement with VASP, so a repeat in VASP isn't wholly independent.", "caveats": ["The barriers rest on the dipoles of the film's faces, which the potential and the assumed amount of hydrogen set, and the standard errors leave that out. The potential feels no long-range field, and nothing keeps a film unpolarised. So a stack's barriers are for the film's middle, between faces whose own can differ by 2 eV. An insulator that is grown on a sheet may meet it quite differently, and its screening of the sheet's gap isn't included.", "A stack has a gap if r²SCAN gives it over 0.3 eV at its one k-point. The others are averaged in, and the mean is unsound if they are the majority.", "The learned potential treated Tm as Lu. DFT has Tm with its 4f shell in the core, so the edges leave out any 4f levels.", "By our own rule, a cell is partly crystallised if its cations' strongest Bragg peak is over half a perfect crystal's. Glassy ones have 0.15 to 0.4 of it, and some lie between.", "The hybrid's gaps of these glasses can miss those of real films by about 2 eV either way. Silica's is 9.9 eV against a measured 8.9 (Afanas'ev and Stesmans, 2000).", "The quick quench leaves defects in some films, such as molecules of water, or silicon with under four anions."], "this_stack": {"electron_barrier_ev": 3.381, "hole_barrier_ev": 0.186, "r2scan_gap_at_one_k_point_ev": 1.174}, "mean_of_all_stacks": {"electron_barrier_ev": 3.193, "hole_barrier_ev": 0.374, "percent_with_a_gap": 100.0}, "partly_crystallised": false, "strongest_bragg_peak_of_the_cations": 0.352, "closest_pair_across_without_hydrogen": {"atoms": "S–O", "angstrom": 2.71}, "hydrogens_on_no_anion": 0, "oxygens_with_two_or_more_hydrogens": 0, "quench_ps": 15.0, "structure_from_learned_potential": {"lattice_angstrom": [[11.0, 0.0, 0.0], [-5.5, 9.526, 0.0], [0.0, 0.0, 23.252]], "sites_fractional": [["Mo", 0.1531, 0.6167, 0.0614], ["S", 0.8195, 0.2849, 0.9945], ["S", 0.8179, 0.2807, 0.1277], ["Mo", 0.3202, 0.9532, 0.0603], ["S", 0.9864, 0.6168, 0.9945], ["S", 0.9884, 0.6198, 0.128], ["Mo", 0.1534, 0.1179, 0.0614], ["S", 0.8185, 0.7832, 0.9953], ["S", 0.8263, 0.7902, 0.1283], ["Mo", 0.3158, 0.4462, 0.0646], ["S", 0.9866, 0.118, 0.9936], ["S", 0.9867, 0.1181, 0.1281], ["Mo", 0.4879, 0.7858, 0.0626], ["S", 0.1545, 0.45, 0.9954], ["S", 0.1485, 0.4499, 0.1298], ["Mo", 0.4858, 0.2845, 0.0631], ["S", 0.1528, 0.9518, 0.9937], ["S", 0.1542, 0.9519, 0.1278], ["Mo", 0.6559, 0.6183, 0.0645], ["S", 0.3209, 0.2861, 0.996], ["S", 0.3181, 0.2808, 0.1303], ["Mo", 0.8207, 0.9524, 0.0612], ["S", 0.4843, 0.612, 0.0012], ["S", 0.4852, 0.6177, 0.13], ["Mo", 0.6529, 0.1168, 0.0611], ["S", 0.3213, 0.7836, 0.9946], ["S", 0.3207, 0.7881, 0.127], ["Mo", 0.8201, 0.4503, 0.0625], ["S", 0.4882, 0.1213, 0.9943], ["S", 0.4863, 0.1165, 0.1282], ["Mo", 0.9882, 0.7859, 0.061], ["S", 0.6529, 0.4526, 0.9969], ["S", 0.6552, 0.4504, 0.1305], ["Mo", 0.9858, 0.2833, 0.0613], ["S", 0.6527, 0.9501, 0.9945], ["S", 0.6544, 0.9528, 0.1287], ["O", 0.7903, 0.6677, 0.8019], ["O", 0.5089, 0.5452, 0.7635], ["O", 0.7305, 0.187, 0.4938], ["Tm", 0.4513, 0.5716, 0.2929], ["Tm", 0.4985, 0.5916, 0.6614], ["O", 0.4896, 0.8408, 0.5523], ["O", 0.3916, 0.9636, 0.8507], ["Tm", 0.6947, 0.3554, 0.4592], ["O", 0.2302, 0.6285, 0.4616], ["Tm", 0.0153, 0.635, 0.7022], ["O", 0.583, 0.3779, 0.6807], ["Tm", 0.6015, 0.8746, 0.3994], ["O", 0.839, 0.2572, 0.8502], ["O", 0.4114, 0.7777, 0.3503], ["O", 0.7284, 0.5602, 0.4407], ["O", 0.7579, 0.8908, 0.7359], ["Tm", 0.3135, 0.1988, 0.4635], ["Tm", 0.0662, 0.5844, 0.2615], ["Tm", 0.4035, 0.8927, 0.2796], ["Tm", 0.7967, 0.8506, 0.3103], ["O", 0.0375, 0.3727, 0.5346], ["O", 0.3452, 0.9971, 0.5942], ["Tm", 0.9161, 0.1624, 0.479], ["O", 0.8709, 0.694, 0.6708], ["Tm", 0.1949, 0.3162, 0.5616], ["O", 0.0235, 0.0047, 0.6749], ["O", 0.5669, 0.3247, 0.8596], ["O", 0.6677, 0.6927, 0.2444], ["O", 0.2946, 0.4362, 0.6948], ["O", 0.8538, 0.4101, 0.2362], ["Tm", 0.6104, 0.1463, 0.8549], ["O", 0.1416, 0.6704, 0.616], ["Tm", 0.9047, 0.6166, 0.3813], ["Tm", 0.4736, 0.221, 0.614], ["O", 0.9449, 0.8374, 0.366], ["Tm", 0.7278, 0.4972, 0.2583], ["O", 0.1983, 0.8146, 0.2446], ["O", 0.9169, 0.6699, 0.2842], ["O", 0.3504, 0.4133, 0.4907], ["O", 0.0372, 0.2491, 0.6392], ["Tm", 0.4705, 0.2176, 0.3243], ["O", 0.0954, 0.1251, 0.5142], ["O", 0.7281, 0.3795, 0.3395], ["Tm", 0.7357, 0.3013, 0.7058], ["O", 0.2654, 0.1524, 0.2777], ["O", 0.5309, 0.694, 0.8849], ["O", 0.7868, 0.1364, 0.7208], ["Tm", 0.528, 0.5235, 0.4202], ["O", 0.8648, 0.4783, 0.7636], ["Tm", 0.1309, 0.226, 0.335], ["O", 0.6115, 0.6881, 0.3543], ["O", 0.1042, 0.8204, 0.7564], ["Tm", 0.5696, 0.9387, 0.7388], ["Tm", 0.1197, 0.9123, 0.2993], ["Tm", 0.8304, 0.2822, 0.5785], ["O", 0.8077, 0.0501, 0.5706], ["Tm", 0.793, 0.2449, 0.2984], ["O", 0.4925, 0.3016, 0.4096], ["O", 0.6255, 0.6446, 0.5841], ["O", 0.2681, 0.2036, 0.6151], ["Tm", 0.5117, 0.0391, 0.5228], ["Tm", 0.8712, 0.1104, 0.8034], ["O", 0.9127, 0.4244, 0.6513], ["Tm", 0.8055, 0.6298, 0.5877], ["Tm", 0.6447, 0.7412, 0.807], ["O", 0.0488, 0.7398, 0.4509], ["O", 0.6394, 0.1741, 0.6241], ["Tm", 0.3602, 0.8237, 0.6285], ["O", 0.3071, 0.438, 0.3578], ["O", 0.3854, 0.9298, 0.7069], ["O", 0.1113, 0.6488, 0.3494], ["Tm", 0.1323, 0.4723, 0.6514], ["Tm", 0.1423, 0.9883, 0.5776], ["O", 0.521, 0.7894, 0.6689], ["Tm", 0.8547, 0.0419, 0.6575], ["O", 0.1683, 0.099, 0.393], ["O", 0.9197, 0.8288, 0.5464], ["Tm", 0.3847, 0.7717, 0.8681], ["Tm", 0.3062, 0.9917, 0.7732], ["O", 0.8201, 0.4649, 0.5423], ["O", 0.5661, 0.1162, 0.279], ["O", 0.9424, 0.9635, 0.8245], ["Tm", 0.0053, 0.4423, 0.8146], ["O", 0.3234, 0.6467, 0.2463], ["O", 0.7427, 0.0052, 0.3314], ["Tm", 0.7121, 0.8424, 0.5333], ["Tm", 0.034, 0.573, 0.506], ["O", 0.4819, 0.9547, 0.4417], ["O", 0.2298, 0.9866, 0.4927], ["Tm", 0.9273, 0.8422, 0.7411], ["O", 0.928, 0.4533, 0.432], ["O", 0.0281, 0.2536, 0.4059], ["O", 0.0354, 0.3726, 0.3042], ["O", 0.5676, 0.1734, 0.7694], ["O", 0.4441, 0.7425, 0.7858], ["O", 0.2043, 0.5765, 0.8533], ["O", 0.817, 0.9479, 0.4546], ["O", 0.3169, 0.5377, 0.597], ["O", 0.9915, 0.0173, 0.27], ["O", 0.08, 0.2971, 0.7806], ["O", 0.1476, 0.5584, 0.7346], ["Tm", 0.2966, 0.52, 0.7792], ["O", 0.3122, 0.1882, 0.7585], ["Tm", 0.0144, 0.9213, 0.4514], ["O", 0.5085, 0.2425, 0.5228], ["Tm", 0.2717, 0.8231, 0.4113], ["O", 0.5111, 0.412, 0.2821], ["Tm", 0.1754, 0.2167, 0.7029], ["Tm", 0.1227, 0.4732, 0.388], ["O", 0.3133, 0.9718, 0.3423], ["O", 0.6536, 0.9756, 0.8291], ["O", 0.5624, 0.7109, 0.4658], ["Tm", 0.5183, 0.3552, 0.7703], ["Tm", 0.3835, 0.63, 0.5154], ["H", 0.2858, 0.1903, 0.2393], ["H", 0.0011, 0.0486, 0.2307], ["H", 0.3233, 0.6406, 0.205], ["H", 0.6778, 0.7162, 0.2042], ["H", 0.5433, 0.6542, 0.9197], ["H", 0.5754, 0.3784, 0.8934], ["H", 0.8106, 0.5916, 0.7949], ["H", 0.9876, 0.9528, 0.8577]]}, "structure_after_r2scan": {"lattice_angstrom": [[11.0, 0.0, 0.0], [-5.5, 9.526, 0.0], [0.0, 0.0, 23.252]], "sites_fractional": [["Mo", 0.1899, 0.5892, 0.0585], ["S", 0.8544, 0.2557, 0.992], ["S", 0.8567, 0.2548, 0.1273], ["Mo", 0.3558, 0.9241, 0.0581], ["S", 0.0224, 0.5876, 0.9919], ["S", 0.0259, 0.5905, 0.1265], ["Mo", 0.1893, 0.0887, 0.0573], ["S", 0.8559, 0.7544, 0.9919], ["S", 0.8599, 0.7574, 0.1267], ["Mo", 0.3548, 0.4196, 0.0586], ["S", 0.0203, 0.0877, 0.9906], ["S", 0.0229, 0.0889, 0.1246], ["Mo", 0.5231, 0.7554, 0.0591], ["S", 0.1891, 0.422, 0.9911], ["S", 0.1875, 0.4193, 0.1247], ["Mo", 0.5233, 0.2567, 0.0591], ["S", 0.189, 0.9216, 0.9902], ["S", 0.1906, 0.9248, 0.1255], ["Mo", 0.6916, 0.5889, 0.0606], ["S", 0.3572, 0.2555, 0.9909], ["S", 0.3545, 0.2535, 0.1256], ["Mo", 0.8552, 0.9214, 0.0588], ["S", 0.5259, 0.5866, 0.9947], ["S", 0.519, 0.5854, 0.1262], ["Mo", 0.6903, 0.089, 0.0596], ["S", 0.3565, 0.7565, 0.9926], ["S", 0.3569, 0.7589, 0.1256], ["Mo", 0.8575, 0.422, 0.0604], ["S", 0.5259, 0.0917, 0.9916], ["S", 0.5218, 0.0889, 0.1262], ["Mo", 0.025, 0.7565, 0.0588], ["S", 0.6929, 0.4242, 0.9932], ["S", 0.6898, 0.4214, 0.1275], ["Mo", 0.0207, 0.2547, 0.058], ["S", 0.6886, 0.9218, 0.9918], ["S", 0.6892, 0.9218, 0.1268], ["O", 0.7528, 0.655, 0.8137], ["O", 0.4926, 0.5607, 0.7679], ["O", 0.7188, 0.1928, 0.4946], ["Tm", 0.4479, 0.5925, 0.2929], ["Tm", 0.4903, 0.6088, 0.6644], ["O", 0.4841, 0.8525, 0.5512], ["O", 0.3702, 0.9832, 0.8526], ["Tm", 0.6885, 0.3672, 0.4637], ["O", 0.2219, 0.645, 0.4618], ["Tm", 0.0077, 0.6521, 0.704], ["O", 0.573, 0.3944, 0.6809], ["Tm", 0.5998, 0.8784, 0.3961], ["O", 0.8221, 0.2606, 0.8508], ["O", 0.4387, 0.779, 0.3294], ["O", 0.7255, 0.5706, 0.4407], ["O", 0.7245, 0.8861, 0.7445], ["Tm", 0.3097, 0.2111, 0.4603], ["Tm", 0.069, 0.5933, 0.2629], ["Tm", 0.411, 0.9177, 0.278], ["Tm", 0.7981, 0.8634, 0.3074], ["O", 0.0294, 0.3788, 0.5353], ["O", 0.3433, 0.0071, 0.5908], ["Tm", 0.9068, 0.1737, 0.4785], ["O", 0.8628, 0.7171, 0.6753], ["Tm", 0.1853, 0.3195, 0.5628], ["O", 0.989, 0.0341, 0.7121], ["O", 0.5535, 0.338, 0.8634], ["O", 0.6656, 0.7127, 0.2397], ["O", 0.2817, 0.4538, 0.6966], ["O", 0.857, 0.421, 0.2314], ["Tm", 0.5942, 0.1574, 0.8554], ["O", 0.1291, 0.6851, 0.6162], ["Tm", 0.8959, 0.6236, 0.3802], ["Tm", 0.4641, 0.2309, 0.6143], ["O", 0.9443, 0.8478, 0.3633], ["Tm", 0.73, 0.5113, 0.2543], ["O", 0.2046, 0.8246, 0.2418], ["O", 0.9193, 0.6847, 0.2807], ["O", 0.3422, 0.4215, 0.4913], ["O", 0.0229, 0.2573, 0.6409], ["Tm", 0.4744, 0.2397, 0.3224], ["O", 0.0991, 0.1293, 0.5116], ["O", 0.7291, 0.3995, 0.3338], ["Tm", 0.7232, 0.3117, 0.7072], ["O", 0.2677, 0.1654, 0.2764], ["O", 0.4939, 0.6994, 0.8963], ["O", 0.7687, 0.1426, 0.7248], ["Tm", 0.5259, 0.5354, 0.4196], ["O", 0.8485, 0.4916, 0.765], ["Tm", 0.1287, 0.2381, 0.3348], ["O", 0.6225, 0.6964, 0.3535], ["O", 0.0865, 0.8322, 0.7628], ["Tm", 0.5497, 0.947, 0.7416], ["Tm", 0.12, 0.9221, 0.2984], ["Tm", 0.8209, 0.2854, 0.5814], ["O", 0.807, 0.0615, 0.5716], ["Tm", 0.7949, 0.259, 0.2978], ["O", 0.4925, 0.3148, 0.4085], ["O", 0.6218, 0.662, 0.5877], ["O", 0.2437, 0.1919, 0.6187], ["Tm", 0.4941, 0.0423, 0.5164], ["Tm", 0.8575, 0.1121, 0.8041], ["O", 0.9003, 0.4389, 0.6522], ["Tm", 0.7976, 0.6382, 0.5922], ["Tm", 0.6248, 0.7544, 0.8178], ["O", 0.0334, 0.748, 0.4531], ["O", 0.6298, 0.1866, 0.6275], ["Tm", 0.353, 0.8354, 0.6279], ["O", 0.3078, 0.4497, 0.3577], ["O", 0.365, 0.9387, 0.7072], ["O", 0.1127, 0.6666, 0.3507], ["Tm", 0.1197, 0.4829, 0.6513], ["Tm", 0.1443, 0.9892, 0.5681], ["O", 0.5166, 0.8101, 0.6688], ["Tm", 0.8349, 0.046, 0.6632], ["O", 0.1634, 0.104, 0.3896], ["O", 0.9175, 0.8371, 0.5488], ["Tm", 0.361, 0.7886, 0.8667], ["Tm", 0.2909, 0.0124, 0.7732], ["O", 0.8099, 0.4712, 0.5436], ["O", 0.5692, 0.1381, 0.275], ["O", 0.8779, 0.9372, 0.8403], ["Tm", 0.988, 0.449, 0.8152], ["O", 0.2775, 0.595, 0.2399], ["O", 0.7493, 0.0232, 0.33], ["Tm", 0.7024, 0.8539, 0.5345], ["Tm", 0.0225, 0.5805, 0.5079], ["O", 0.4715, 0.9478, 0.436], ["O", 0.2452, 0.9934, 0.4844], ["Tm", 0.8983, 0.8372, 0.7535], ["O", 0.9208, 0.4609, 0.4324], ["O", 0.0328, 0.266, 0.408], ["O", 0.0296, 0.3843, 0.3066], ["O", 0.5518, 0.1851, 0.7708], ["O", 0.4223, 0.7513, 0.7881], ["O", 0.1852, 0.5849, 0.8572], ["O", 0.8109, 0.9572, 0.4543], ["O", 0.3092, 0.5481, 0.5977], ["O", 0.9947, 0.0297, 0.268], ["O", 0.0663, 0.3074, 0.7859], ["O", 0.1294, 0.5649, 0.7366], ["Tm", 0.2789, 0.5265, 0.7815], ["O", 0.3104, 0.2168, 0.7626], ["Tm", 0.0004, 0.9306, 0.448], ["O", 0.4964, 0.252, 0.5227], ["Tm", 0.252, 0.8408, 0.4166], ["O", 0.512, 0.4279, 0.2769], ["Tm", 0.1677, 0.2327, 0.7059], ["Tm", 0.1195, 0.485, 0.3909], ["O", 0.3166, 0.9816, 0.3407], ["O", 0.6273, 0.9799, 0.8352], ["O", 0.5554, 0.7197, 0.4648], ["Tm", 0.5196, 0.3813, 0.7724], ["Tm", 0.3747, 0.6385, 0.5148], ["H", 0.299, 0.2162, 0.2406], ["H", 0.0155, 0.0674, 0.2293], ["H", 0.2548, 0.5342, 0.2068], ["H", 0.6719, 0.748, 0.2015], ["H", 0.4349, 0.5989, 0.9005], ["H", 0.5637, 0.3983, 0.8951], ["H", 0.7851, 0.5887, 0.8045], ["H", 0.9205, 0.9215, 0.8734]]}, "definitions": "The barrier for holes is the channel's valence edge less the insulator's, and that for electrons is the insulator's conduction edge less the channel's. By our own rule, the glass's valence edge passes over one filled level for every 20 anions, which in oxides usually puts it 0.2 to 0.7 eV under the highest, and with nitrogen can put it further. Its conduction edge passes over up to as many empty levels that are spread over fewer than ten atoms.", "run_times": ["r²SCAN and HSE06 on the channel in our DFT code, 2 runs (3 to 12 atoms): 8 to 30 s each on 16 vCPUs (AMD EPYC, Intel Xeon).", "melt, quench and vibrations of the glass with PET-MAD, 6 runs (100 atoms): 1,040 to 2,305 s each on 4 vCPUs (AMD EPYC, Intel Xeon).", "r²SCAN relaxation of the glass in our DFT code, 6 runs (100 atoms): 101 to 878 s each on 16 vCPUs (AMD EPYC, Intel Xeon).", "levels of the glass in our DFT code, once with HSE06 and twice with dielectric-dependent PBE0, 6 runs (100 atoms): 205 to 472 s each on 16 vCPUs (AMD EPYC, Intel Xeon).", "melt and quench of the film with PET-MAD, 16 runs (122 atoms): 722 to 2,474 s each on 4 vCPUs (AMD EPYC, Intel Xeon).", "relaxation of the sheet on the film with PET-MAD and D3, 16 runs (158 atoms): 366 to 921 s each on 4 vCPUs (AMD EPYC).", "r²SCAN+rVV10 relaxation of the stack in our DFT code, 16 runs (158 atoms): 73 to 253 s each on 16 vCPUs (AMD EPYC, Intel Xeon)."]}